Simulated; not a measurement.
{"formula": "LiAg2MnCl6", "space_group": "P1", "property": "refractive index and optical absorption", "method": {"name": "r²SCAN+U by independent particles, moved to HSE06's gap, without excitons, local fields, phonons or spin–orbit coupling", "program": "our DFT code", "known_error": "We have no test on magnets, and in our tests on 54 other crystals with direct gaps over 1.2 eV, it missed the refractive index measured below the gap by 3% on average."}, "notes": ["HSE06 can hold up moments and open a false gap in a compound that is really a metal, as many with one d electron or a mixed valence are.", "The onsets share the error of HSE06's gap. In our tests on 44 magnetic insulators of 3d metals, HSE06 missed the measured gap, mostly an edge of absorption, by 0.7 eV on average, and was usually too wide.", "Coordinates of k are in the reciprocal axes of the conventional cell.", "The remaining notes are on the crystal's structure and ground state.", "r²SCAN+U can choose the wrong magnetic order, or give one to a crystal that really has none."], "caution": "Some of these results are doubtful; see the notes after them.", "values": {"refractive_index_at_long_wavelengths": 2.38, "electronic_permittivity": 5.75, "refractive_index_at_589_nm": 1.38, "refractive_index_at_589_nm_by_polarisation": {"at 12° from c": 0.97, "at 50° from a": 1.49, "at 48° from b": 1.69}, "birefringence_at_long_wavelengths": 0.789, "birefringence_at_589_nm": 0.726, "abbe_number": null, "onset_of_direct_absorption_at_1_per_μm_eV": 0.96, "onset_above_band_gap_eV": 0.04, "onset_of_direct_absorption_at_10_per_μm_eV": 1.03, "direct_absorption_at_589_nm_per_μm": 6.7, "efficiency_of_an_ideal_solar_cell_0.5_μm_thick_by_direct_absorption_percent": 29.1}, "structure": {"cell": {"a": 6.52, "b": 6.53, "c": 6.607, "alpha": 68.64, "beta": 63.42, "gamma": 75.32}, "sites": [["Li", "1a", 0, 0, 0], ["Ag", "1a", 0.3252, 0.3533, 0.1768], ["Ag", "1a", 0.971, 0.6624, 0.7242], ["Mn", "1a", 0.6466, 0.3431, 0.5407], ["Cl", "1a", 0.3455, 0.129, 0.929], ["Cl", "1a", 0.342, 0.5889, 0.3918], ["Cl", "1a", 0.5983, 0.6161, 0.7336], ["Cl", "1a", 0.6588, 0.1296, 0.2846], ["Cl", "1a", 0.9773, 0.104, 0.6233], ["Cl", "1a", 0.965, 0.5949, 0.138]], "relaxed_in": "r²SCAN+U (U = 1.7 eV on Mn)", "starting_structure": "a calculated one from the Alexandria database"}, "ground_state": {"method": "r²SCAN+U", "program": "our DFT code", "energy_above_hull_meV_per_atom": 42, "magnetic_order": "ferrimagnetic"}, "repeats": [{"of": "an absorption spectrum", "report": ["Where the record gives no value, any figure that this repeat has for it isn't a value either.", "Optical spectrum by independent particles, in VASP with r²SCAN+U, on the structure that r²SCAN+U relaxed in our DFT code, without excitons, local fields, phonons or spin–orbit coupling. It takes from our DFT code what the highest bands add to ε₁. VASP's own direct gap at our DFT code's k-point is 0.25 eV, against 0.29 in our DFT code. VASP's spectrum is moved to the first run's gaps in HSE06, which weren't repeated here.", "It gives: photon energy at which absorption reaches 1 per μm, 0.97 eV; height of the onset of absorption above the band gap, 0.05 eV; absorption coefficient at 589 nm, 9.67 per μm; spread of the onset of absorption between polarisations, 0.05 eV; electronic permittivity by independent particles, 5.90; long-wave birefringence by independent particles, 0.829; limiting solar efficiency of a film 500 nm thick, 28.9%.", "What follows moves so much on a coarser k-mesh that VASP's result doesn't count as converged, and so it is set aside: refractive index at 589 nm, 1.36 (1.37 on the coarser); birefringence at 589 nm, 0.696 (0.652 on the coarser).", "Its Kane energy, 0.03 eV, doesn't describe the edge, since other k-points absorb strongly just above the gap.", "A run of VASP's spectrum on a denser k-mesh didn't finish."]}], "notes_on_the_results": {"notes": ["Every transition is moved up by 0.67 eV, which makes the least direct gap 0.96 eV, as in HSE06. The band gap in HSE06 is 0.92 eV, and without phonons nothing is absorbed between the two.", "The transition across r²SCAN+U's least direct gap, at the zone-boundary point k = (0.5, 0, 0), is weak: its Kane energy 2|p|²/m is 0.02 eV, as a mean over polarisations. No transition at that point up to 3.0 eV higher has a mean Kane energy of 1 eV. But absorption is strong just above that gap, so the transition across the least direct gap doesn't describe the edge.", "The polarisations' onsets lie close together: their spread, from where one reaches 1 per μm to where all do, is 0.05 eV.", "Up to 8 eV, the mean ε₂, smoothed by 0.1 eV, has peaks of 6.9 at 1.1 eV, 1.3 at 2.5 eV and 1.8 at 3.4 eV.", "Light of 589 nm lies above the direct gap, so the index there is the real part of a complex one, which we haven't tested and which can change fast with the wavelength. The mean index rises by 0.3814 from 656 to 486 nm, for an Abbe number of 1.0, which doesn't count, since the crystal absorbs at or near those wavelengths.", "The mean indices, the absorption, its onsets and the efficiency are from n and k averaged over the three principal polarisations, whose permittivities are the eigenvalues of the complex tensor. The electronic permittivity is the mean of those eigenvalues in the static limit, and so needn't be the mean index squared. At 589 nm the three polarisations have indices of 0.99, 1.47 and 1.69, and coefficients 4πk/λ of 13, 6.3 and 0.84 per μm. The principal polarisations aren't all linear here, so their indices differ from those of linear ones, which give the birefringence. Where the polarisations differ much, a real film or powder can be far from their mean, depending on its grains' size and orientation.", "Sunlight (AM1.5G) offers 52.1 mA/cm² above the band gap of 0.92 eV, of which a film 500 nm thick on a mirror, with no reflection at its front, absorbs 50.1. With only the radiative loss of a perfect absorber with that gap, a film's efficiency would be 29.1%. That is as uncertain as the absorption near the edge.", "The shift exceeds the gap that it corrects, so the strength of the absorption near the edge is uncertain. Where that absorption is strong, the index is uncertain too, even at long wavelengths. In a magnet one shift for all transitions is crude, and those within an ion's own shell, which colour many such crystals, are missing.", "The remaining notes are on the crystal's structure and ground state.", "The crystal has moments on Ag, which has no U, and in our tests on such compounds so narrow a gap in r²SCAN+U was typically a seventh of HSE06's."]}, "run_times": {"this_property": ["Our DFT code, HSE06 single point with band energies, 3 runs (10 atoms, 36 k-points, spin-polarised): from 70 s to 96 s (both of those: bands at 12 k-points) on 16 vCPUs (Intel Xeon), summing to 4.0 min.", "Our DFT code, PBEsol+U single point, 2 runs (10 atoms, 18 k-points, spin-polarised): 12 to 16 s each on 4 vCPUs (Intel Xeon).", "Our DFT code, PBEsol+U search for the lowest filling of the orbitals (10 atoms, 18 k-points, spin-polarised, light settings): 22 s on 4 vCPUs (Intel Xeon).", "Our DFT code, r²SCAN+U single point with independent-particle optics (10 atoms, 240 k-points, 60-point k-mesh for the optics, 100 bands, k·p interpolation between the k-points, spin-polarised): 76 s on 16 vCPUs (Intel Xeon).", "Our DFT code, r²SCAN+U single point with independent-particle optics (10 atoms, 240 k-points, 1 k-point for the optics, 18 empty bands, spin-polarised): 90 s on 16 vCPUs (AMD EPYC).", "Together these used 1.9 vCPU-hours."]}}